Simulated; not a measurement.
{"formula": "BaHf4S8", "space_group": "R-3m", "property": "electric field gradients and quadrupole couplings", "method": {"name": "r²SCAN+rVV10", "program": "dft", "known_error": "In our tests on 74 crystals, 83 quadrupole couplings of various elements lay typically 10% from the measured ones, and within 25% four times in five, though small ones can be far off."}, "notes": ["The gradients are for atoms at rest. Vzz is the tensor's principal value of largest size. A coupling is the size of eQVzz/h, for the isotope's tabulated quadrupole moment Q (Stone, IAEA, INDC(NDS)-0833, 2021). A site's number counts its element's sites in the structure's order.", "Spin–orbit coupling is left out, which can move the gradients at and beside Hf. In our tests it moved some heavy elements' by next to nothing, and Bi's in Bi₂Se₃ by over half."], "caution": "Some of these results are doubtful; see the notes after them.", "structure": {"cell": {"a": 7.202, "c": 22.577}, "sites": [["Ba", "3a", 0, 0, 0], ["Hf", "3b", 0, 0, 0.5], ["Hf", "9d", 0.5, 0, 0.5], ["S", "6c", 0, 0, 0.2316], ["S", "18h", 0.1649, 0.8351, 0.566]], "relaxed_in": "r²SCAN+rVV10", "starting_structure": "a calculated one from the Alexandria database"}, "values": {"sites": {"Ba": {"Vzz_1e21_V_per_m2": -9.64, "asymmetry": 0.0, "isotope": "137Ba", "quadrupole_coupling_size_MHz": 55.0, "highest_NQR_line_MHz": 27.5}, "Hf1": {"Vzz_1e21_V_per_m2": -6.28, "asymmetry": 0.0, "isotope": "177Hf", "quadrupole_coupling_size_MHz": 512, "highest_NQR_line_MHz": 110}, "Hf2": {"Vzz_1e21_V_per_m2": -6.11, "asymmetry": 0.17, "isotope": "177Hf", "quadrupole_coupling_size_MHz": 498, "highest_NQR_line_MHz": 106}, "S1": {"Vzz_1e21_V_per_m2": -0.12, "asymmetry": 0.0, "Vzz_axis": "along c", "isotope": "33S", "quadrupole_coupling_size_MHz": 0.208, "highest_NQR_line_MHz": 0.104}, "S2": {"Vzz_1e21_V_per_m2": -0.39, "asymmetry": 0.29, "Vzz_axis": "at 67° to its shortest bond (to Hf)", "isotope": "33S", "quadrupole_coupling_size_MHz": 0.651, "highest_NQR_line_MHz": 0.33}}}, "ground_state": {"method": "r²SCAN+rVV10", "program": "dft", "energy_above_hull_meV_per_atom": 12, "magnetic_order": "none"}, "notes_on_the_results": {"notes": ["At S1, a coarser mesh of k-points changes the gradient by 31%.", "By Löwdin's projections, S1's p orbital along the axis of Vzz holds 1.58 electrons, and the two across it 1.54 each on average; S2's p orbital along the axis of Vzz holds 1.58 electrons, and the two across it 1.54 each on average. These counts move charge from anions to cations, so they compare only between sites with like neighbours, and to about 0.03 electron. In our tests an imbalance of under 0.2 electron followed the gradient poorly.", "At Ba, Hf1 and Hf2, a coarser mesh of k-points may change the gradient by up to a quarter, or by 0.04 × 10²¹ V/m² where it is small."]}, "run_times": {"this_property": ["r²SCAN+rVV10 single point with electric field gradients, 2 runs (13 atoms): 10 s (320 k-points) and 19 s (675 k-points) on 16 vCPUs.", "r²SCAN+rVV10 single point (13 atoms, 320 k-points): 14 s on 16 vCPUs (AMD EPYC).", "Together these used 11 vCPU-minutes."]}}